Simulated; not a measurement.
{"formula": "MnGa2MoO8", "space_group": "Cmmm", "property": "lattice thermal conductivity", "of": {"temperature_K": 300}, "method": {"name": "harmonic phonons by finite displacements in r²SCAN+U", "program": "Our DFT code for the forces and phonopy 4.13 for the interpolation, with our own scripts for the force constants and sums", "known_error": "In our tests of r²SCAN, 11 of 136 crystals with a measured structure had an imaginary mode, and in 7 crystals whose lowest mode was at 20i to 73i cm⁻¹, VASP's lay within 9 cm⁻¹ of it."}, "notes": ["Its magnetic state has less symmetry than its space group, as has any distortion that comes with it, which can split modes, and where it makes two kinds of one named point, the softer is listed.", "The remaining notes are on the crystal's structure and ground state.", "In our tests on oxides, the gap in r²SCAN with a U missed measured ones by 0.5 eV on average, and was about as often too wide as too narrow.", "r²SCAN+U can choose the wrong magnetic order, or give one to a crystal that really has none."], "values": {"conductivity_W_per_m_K": null}, "structure": {"cell": {"a": 6.314, "b": 6.623, "c": 5.837}, "sites": [["Mn", "2a", 0, 0, 0], ["Ga", "4l", 0, 0.5, 0.2426], ["Mo", "2d", 0, 0, 0.5], ["O", "4g", 0.2971, 0, 0], ["O", "4h", 0.3037, 0, 0.5], ["O", "8n", 0, 0.1879, 0.2527]], "relaxed_in": "r²SCAN+U (U = 1.7 eV on Mn and 2.7 eV on Mo)", "starting_structure": "a calculated one from the Alexandria database"}, "ground_state": {"method": "r²SCAN+U", "program": "our DFT code", "energy_above_hull_meV_per_atom": 58, "magnetic_order": "antiferromagnetic"}, "notes_on_the_results": {"notes": ["No conductivity was calculated, since the Boltzmann equation needs every phonon to be real.", "There are imaginary modes at 6 of the 8 wavevectors that were calculated. The lowest calculated mode is 100i cm⁻¹ at Γ. It has 38% of its kinetic energy on Mn, 27% on Mo, 20% on O and 15% on Ga, and moves the atoms mostly along b. Mn moves furthest. So the crystal would distort at 0 K, unless zero-point motion prevents it. Heat can make such a structure stable, which harmonic phonons can't show."]}, "run_times": {"this_property": ["Our DFT code, r²SCAN+U single point, 102 runs (spin-polarised): from 44 s (24 atoms, 128 k-points) to 3.0 min (48 atoms, 64 k-points) on 16 vCPUs, summing to 2.6 h.", "Our DFT code, PBEsol+U single point (24 atoms, 45 k-points, spin-polarised): 25 s on 4 vCPUs (Intel Xeon).", "Our DFT code, PBEsol+U single point, 2 runs (24 atoms, spin-polarised): 24 s (192 k-points) and 25 s (144 k-points) on 16 vCPUs (Intel Xeon).", "Our DFT code, PBEsol+U relaxation (24 atoms, 80 k-points, spin-polarised, 6 steps): 21 s on 16 vCPUs (Intel Xeon).", "Our DFT code, PBEsol+U single point with band energies, 2 runs (24 atoms, 144 k-points, spin-polarised): 17 s (bands at 5 k-points) and 69 s (bands at 158 k-points) on 16 vCPUs (Intel Xeon).", "Our DFT code, PBEsol+U DFPT permittivity and Born charges with their ground state (24 atoms, 144 k-points, further k-points of its own for the field's response, spin-polarised): 5.1 min on 16 vCPUs (Intel Xeon).", "phonopy, phonon spectrum and thermal properties from given force constants (12 atoms): 5 s on 4 vCPUs (AMD EPYC).", "phonopy, phonon density of states from given force constants (12 atoms): 2 s on 4 vCPUs (AMD EPYC).", "Together these used 44 vCPU-hours."]}}